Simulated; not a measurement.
{"formula": "Bi2Fe4O9", "space_group": "Pbam", "property": "the paramagnet's gap, local moments and mass enhancement, from its d electrons' repulsion", "method": {"name": "DFT+DMFT, starting from the crystal as relaxed in r²SCAN+U (U = 2.5 eV on Fe)", "program": "w2dynamics 1.1.5; Quantum ESPRESSO 7.5; TRIQS 4.0.2", "settings": {"double_counting": "following", "bands": "pbesol", "kelvin": 600, "anion_u": true}, "run_in": "PBEsol+DMFT at 600 K", "by_quantity": ["band gap: PBEsol+DMFT at 600 K, paramagnetic"], "in_general": "Dynamical mean-field theory solves open d shells' density–density repulsion by quantum Monte Carlo, without magnetic order, spin–orbit coupling or correlations between atoms. It starts from DFT, with a fixed U lowering anions' p levels. U is from linear response (±0.5 eV), and J 70% of the atom's. Gaps are mostly within 1 eV of measurement (Fe₂O₃'s is nearly doubled), γ within about threefold. Some Mott insulators stay metallic. This calculation starts from PBEsol's bands. In our tests its gaps on r²SCAN's and PBEsol's bands differed by up to about 0.8 eV, either way. On r²SCAN's its γ was lower in 9 of 10 metals, typically by 15%, and so further below measurement in 8. On r²SCAN's bands over a third of the high-spin oxides of Mn, Fe and Co didn't settle, and so got no values. On PBEsol's, the fluoride MnF₂'s gap is 2 to 4 eV too narrow. Quantum ESPRESSO gives the bands and U. TRIQS gives the orbitals and lattice sums, and w2dynamics the Monte Carlo, which TRIQS repeats. Our own scripts run the loop, fit the self-energy, and derive gaps, masses and γ.", "caveats": ["A broad band may give none, though it holds many states. The gap is found from a self-energy that is continued from imaginary frequencies, so gaps that differ by under about 0.4 eV may differ only by noise.", "Hund's coupling, the double counting and the use of a U on anions were chosen here to suit measured gaps, masses and heat capacities, perhaps including this crystal's."]}, "caution": "Some of these results are doubtful; see the notes after them.", "values": {"paramagnet's_state_by_DMFT_(insulator_semimetal_bad_metal_damped_metal_or_Fermi_liquid)": "insulator", "paramagnet's_gap_by_DMFT_in_eV": 2.8, "magnetic_ions'_share_of_the_states_at_the_poorer_edge_of_the_gap_by_DMFT_taken_as_0_if_there_is_no_gap_or_a_wide_band_sets_it_in_%": 6, "mass_enhancement_by_DMFT": null, "electronic_heat_capacity_coefficient_γ_by_DMFT_per_formula_unit_in_mJ/(mol_K²)": null, "paramagnet's_largest_lasting_local_moment_along_one_axis_by_DMFT_in_μB": 4.7, "largest_instantaneous_local_moment_along_one_axis_by_DMFT_in_μB": 4.74}, "structure": {"cell": {"a": 8.036, "b": 8.462, "c": 6.036}, "sites": [["Bi", "4g", 0.1796, 0.3245, 0], ["Fe", "4e", 0, 0, 0.2592], ["Fe", "4h", 0.1474, 0.6638, 0.5], ["O", "2d", 0, 0.5, 0.5], ["O", "4g", 0.1503, 0.0692, 0], ["O", "4h", 0.134, 0.0931, 0.5], ["O", "8i", 0.1304, 0.7938, 0.2415]], "relaxed_in": "r²SCAN+U (U = 2.5 eV on Fe)", "starting_structure": "a measured one from the Crystallography Open Database"}, "notes_on_the_results": {"notes": ["DFT+DMFT of the paramagnet at 600 K, by w2dynamics and TRIQS on Quantum ESPRESSO's PBEsol bands without spin. The p levels are lowered by a fixed U, from linear response in other compounds: 8 eV on O. The d shells have U from linear response and J at 70% of the free atom's: 7.1 and 0.82 eV for Fe1; 7.2 and 0.82 eV for Fe2.", "The paramagnet is an insulator, with a gap of 2.8 eV, where the bands have none. In their nearest 0.5 eV, the main bodies of states are 40% Fe1 d and 5% Fe2 d on the filled side and 1% Fe1 d and 5% Fe2 d on the empty one. They begin 0.4 eV further apart than the gap's edges, so the few states that set it may be of another kind.", "Fe1's d shell holds 5.27 electrons with its share of the bonds (6.18 in the bands), and that number fluctuates by ±0.49. Electrons in each orbital, lowest level first: t₂g 1.03; t₂g 1.03; t₂g 1.03; eg 1.09; eg 1.10.", "Fe1's moment is 4.74 μB at any instant, as a root mean square along one axis, and 4.71 μB of that lasts rather than being screened. Its d states peak at about −3.9, −1.8 and +2.9 eV from the middle of the gap.", "Fe2's d shell holds 5.32 electrons with its share of the bonds (6.13 in the bands), and that number fluctuates by ±0.52. Electrons in each orbital, lowest level first (x lies along a, and z at right angles to a and b): e (dxz) 1.04; e 1.04; t₂ 1.08; t₂ (dyz) 1.07; t₂ 1.09.", "Fe2's moment is 4.69 μB at any instant, as a root mean square along one axis, and 4.66 μB of that lasts rather than being screened. Its d states peak at about −3.5, −2.6 and +2.7 eV from the middle of the gap. Peaks that lie over 1 eV away are rough, and may merge. A broad band may give none, though it holds many states. The gap is found from a self-energy that is continued from imaginary frequencies, so gaps that differ by under about 0.4 eV may differ only by noise."], "on_the_method": {"caveats": ["In their nearest 0.5 eV, the main bodies of states are 40% Fe1 d and 5% Fe2 d on the filled side and 1% Fe1 d and 5% Fe2 d on the empty one. They begin 0.4 eV further apart than the gap's edges, so the few states that set it may be of another kind."]}}, "run_times": {"this_calculation": ["Quantum ESPRESSO, DFPT@PBEsol linear-response Hubbard U with its ground state (30 atoms, 2 perturbed atoms, coarse k- and q-meshes): 63 min on 16 vCPUs (AMD EPYC)."]}}